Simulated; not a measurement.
{"formula": "W3MoSe2S6", "space_group": "P-6m2", "property": "refractive index and optical absorption", "method": {"name": "r²SCAN+rVV10 by independent particles, moved to HSE06's gap, without excitons, local fields, phonons or spin–orbit coupling", "program": "dft", "known_error": "In our tests on 54 crystals with direct gaps over 1.2 eV, it missed the refractive index measured below the gap by 3% on average, while Abbe numbers were about a quarter too high, and absorption near the edge was often only half the measured."}, "notes": ["Local fields would lower the index and the absorption most for light polarised perpendicular to its layers. In our tests on four layered semiconductors, that index less the one within the layers was 0.2 to 0.6 too high, so a large birefringence may be half the real one, and a small one many times too small or of the wrong sign. If p, d or f levels of W form a band edge, spin–orbit coupling mixes them, which can brighten a weak or forbidden transition, though not one that parity forbids, and can shrink the spread between polarisations.", "The onsets share the error of HSE06's gap. In our tests on 150 semiconductors to which it gave 1 to 4 eV, HSE06 missed the measured gap by 0.3 eV on average, and was up to about 1 eV too narrow in ionic ones.", "The remaining notes are on the crystal's structure and ground state.", "With spin–orbit coupling a gap in r²SCAN+rVV10 is usually too narrow, so it needn't be nearer the real one than the gap without."], "caution": "Some of these results are doubtful; see the notes after them.", "values": {"refractive_index_at_long_wavelengths": 3.4, "electronic_permittivity": 11.7, "refractive_index_at_589_nm": 4.27, "refractive_index_at_589_nm_by_polarisation": {"across c": 4.83, "along c": 3.14}, "birefringence_at_long_wavelengths": 0.737, "birefringence_at_589_nm": 1.685, "abbe_number": null, "onset_of_direct_absorption_at_1_per_μm_eV": 1.97, "onset_above_band_gap_eV": 0.92, "onset_of_direct_absorption_at_10_per_μm_eV": 2.37, "direct_absorption_at_589_nm_per_μm": 5.7, "efficiency_of_an_ideal_solar_cell_0.5_μm_thick_by_direct_absorption_percent": 11.6}, "structure": {"cell": {"a": 3.202, "c": 25.292}, "sites": [["W", "1a", 0, 0, 0], ["W", "2h", "1/3", "2/3", 0.2546], ["Mo", "1b", 0, 0, 0.5], ["Se", "2h", "1/3", "2/3", 0.0673], ["S", "2g", 0, 0, 0.1932], ["S", "2g", 0, 0, 0.3159], ["S", "2h", "1/3", "2/3", 0.4389]], "relaxed_in": "r²SCAN+rVV10", "starting_structure": "a calculated one from the Alexandria database"}, "ground_state": {"method": "r²SCAN+rVV10", "program": "dft", "energy_above_hull_meV_per_atom": 26, "magnetic_order": "none"}, "notes_on_the_results": {"notes": ["Every transition is moved up by 0.26 eV, which makes the least direct gap 1.06 eV, as in HSE06. That is also its band gap.", "The transition across r²SCAN+rVV10's least direct gap, at K, is forbidden or nearly so: its Kane energy 2|p|²/m is under 0.01 eV. The first transition at that point whose mean Kane energy is 1 eV or more lies 0.93 eV higher.", "Direct absorption that is under 1 per μm, but can still matter in a thick piece, begins at the least direct gap of 1.06 eV.", "Some polarisation reaches 1 per μm at 1.96 eV, and at 2.46 eV all of them do, a spread of 0.50 eV. By axis, it is first reached at 1.96 eV across c and 2.46 eV along c.", "Up to 8 eV, the mean ε₂, smoothed, has peaks of 16 at 3.2 eV and 12 at 5.4 eV.", "Light of 589 nm lies above the direct gap, so the index there is the real part of a complex one, which we haven't tested and which can change fast with the wavelength. The mean index rises by 0.3467 from 656 to 486 nm, for an Abbe number of 9.4, which doesn't count, since the crystal absorbs at or near those wavelengths.", "The mean indices, the absorption, its onsets and the efficiency are from n and k averaged over the three principal polarisations, whose permittivities are the eigenvalues of the complex tensor. The electronic permittivity is the mean of those eigenvalues in the static limit, and so needn't be the mean index squared. At 589 nm the three polarisations have indices of 3.14, 4.83 and 4.83, and coefficients 4πk/λ of 0.06, 8.6 and 8.6 per μm. Where the polarisations differ much, a real film or powder can be far from their mean, depending on its grains' size and orientation.", "Sunlight (AM1.5G) offers 45.4 mA/cm² above the band gap of 1.06 eV, of which a film 500 nm thick on a mirror, with no reflection at its front, absorbs 17.0. With only the radiative loss of a perfect absorber with that gap, a film's efficiency would be 11.6%.", "Spin–orbit coupling, which is left out, narrows the least direct gap by 0.29 eV, and may move the onsets by as much. The absorption at 589 nm could then be much stronger.", "The remaining notes are on the crystal's structure and ground state.", "The crystal's relaxation began in space group P3m1 with 12 atoms in the primitive cell, and ended within 0.03 Å of the higher symmetry of space group P-6m2.", "At its size, the gap in r²SCAN+rVV10 is typically 20 to 40% too narrow, by our tests, and can be under half the real one."]}, "run_times": {"this_property": ["HSE06 single point with band energies (12 atoms, 162 k-points, bands at 1 k-point): 80 s on 16 vCPUs (AMD EPYC).", "HSE06 single point (12 atoms, 162 k-points): 2.1 min on 16 vCPUs (AMD EPYC).", "r²SCAN+rVV10 single point with independent-particle optics, 2 runs (12 atoms, 242 k-points): 42 s (1 k-point for the optics, 37 empty bands) and 12 min (65 empty bands) on 4 vCPUs (AMD EPYC).", "Together these used 1.8 vCPU-hours."]}}